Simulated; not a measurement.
{"formula": "GeSiS4", "space_group": "I-4", "property": "phonon spectrum", "method": {"name": "harmonic phonons by finite displacements in r²SCAN", "program": "The DFT code for the forces and phonopy 4.13 for the dynamical matrices, with our own scripts for the force constants, their interpolation and the sums", "known_error": "In our tests of r²SCAN on insulators without moments, the highest optical frequency at Γ, without any longitudinal shift, was typically 1.3% from the measured one (91 crystals) and the entropy at 298 K 1.2% (62), with nine in ten within about 6 and 4%, but one soft polar mode was 30% too low. Those tests had phonopy's usual interpolation, and not this one, which hasn't been tested against measurement. It's least sure for the softest sound waves, which it can make too stiff or too soft, and so for the displacements, above all in layers, chains or molecules."}, "notes": ["The force constants are from frozen waves at 4 distinct wavevectors, on a superlattice that is at least 11 Å across.", "The LO–TO splitting is from Born charges and ε∞ found by perturbation theory with r²SCAN.", "The optical frequencies at Γ are without the shift of the longitudinal modes.", "The sums over the modes are given whether or not the crystal survives to each temperature, and leave out anharmonicity and thermal expansion.", "An instability between the calculated wavevectors could be missed, as could a weak one to a uniform strain.", "The Debye temperature is that of a Debye spectrum with the same mean frequency, and can lie far from the usual one, which rests on the sound waves.", "Wavevectors q are in the reciprocal axes of the conventional cell.", "The remaining notes are on the crystal's structure and ground state.", "The gap in r²SCAN is typically 20 to 30% too narrow, by our tests."], "structure": {"cell": {"a": 5.616, "c": 8.853}, "sites": [["Ge", "2a", 0, 0, 0], ["Si", "2c", 0, 0.5, 0.25], ["S", "8g", 0.223, 0.2591, 0.1288]], "relaxed_in": "r²SCAN", "starting_structure": "a calculated one from the Alexandria database"}, "values": {"has_imaginary_modes": false, "highest_frequency_cm-1": 562, "optical_frequencies_at_gamma_cm-1": [112, 112, 167, 170, 199, 199, 257, 305, 375, 390, 390, 398, 472, 527, 527], "highest_longitudinal_frequency_at_gamma_cm-1": 562, "frequencies_at_zone_boundary_cm-1": {"q = (1/2, 0, 1/2)": [53, 61, 111, 117, 124, 148, 162, 185, 195, 240, 327, 374, 379, 394, 416, 481, 537, 554], "q = (0, 0, 1)": [78, 78, 130, 130, 140, 157, 165, 175, 175, 210, 345, 349, 394, 394, 414, 505, 548, 548], "q = (1/2, 1/2, 0)": [84, 87, 103, 105, 128, 133, 160, 179, 208, 247, 352, 357, 379, 385, 422, 483, 530, 561]}, "dispersion_cm-1": {"(ζ, 0, 0)": {"ζ = 0": [0, 0, 0, 112, 116, 167, 170, 199, 204, 257, 305, 375, 390, 398, 411, 472, 527, 562], "ζ = 1/4*": [38, 51, 60, 113, 116, 150, 170, 196, 202, 252, 313, 375, 383, 398, 414, 475, 530, 560], "ζ = 1/2*": [61, 90, 97, 116, 117, 126, 170, 187, 199, 240, 331, 367, 382, 396, 416, 483, 537, 555], "ζ = 3/4*": [75, 88, 119, 124, 127, 142, 166, 182, 187, 223, 344, 354, 391, 395, 414, 497, 544, 550], "ζ = 1": [78, 78, 130, 130, 140, 157, 165, 175, 175, 210, 345, 349, 394, 394, 414, 505, 548, 548]}, "(ζ, ζ, 0)": {"ζ = 0": [0, 0, 0, 112, 116, 167, 170, 199, 204, 257, 305, 375, 390, 398, 411, 472, 527, 562], "ζ = 1/8*": [34, 37, 41, 113, 116, 161, 166, 198, 204, 255, 309, 375, 386, 398, 413, 474, 528, 561], "ζ = 1/4*": [63, 66, 75, 114, 120, 145, 157, 195, 205, 250, 321, 376, 379, 394, 418, 477, 531, 559], "ζ = 3/8*": [80, 83, 92, 117, 119, 142, 149, 188, 207, 248, 337, 369, 378, 387, 421, 481, 531, 559], "ζ = 1/2": [84, 87, 103, 105, 128, 133, 160, 179, 208, 247, 352, 357, 379, 385, 422, 483, 530, 561]}, "(0, 0, ζ)": {"ζ = 0": [0, 0, 0, 112, 112, 167, 194, 199, 199, 257, 305, 389, 390, 390, 398, 509, 527, 527], "ζ = 1/4*": [33, 33, 42, 113, 113, 166, 190, 196, 196, 251, 309, 383, 391, 391, 403, 509, 530, 530], "ζ = 1/2*": [60, 60, 83, 115, 115, 165, 181, 190, 190, 236, 319, 373, 392, 392, 409, 507, 537, 537], "ζ = 3/4*": [75, 75, 119, 123, 123, 164, 169, 181, 181, 218, 332, 361, 394, 394, 413, 506, 545, 545], "ζ = 1": [78, 78, 130, 130, 140, 157, 165, 175, 175, 210, 345, 349, 394, 394, 414, 505, 548, 548]}}, "density_of_states": {"bin_width_cm-1": 40, "percent_of_modes": [1, 8, 13, 13, 11, 5, 4, 1, 5, 16, 6, 1, 5, 11, 0]}, "mean_frequency_cm-1": 271, "mean_frequency_by_element_cm-1": {"Ge": 207, "Si": 391, "S": 257}, "debye_temperature_of_the_mean_frequency_K": 519, "widest_gap_cm-1": 50, "branch_groups": [{"branches": 10, "range_cm-1": [0, 257], "kinetic_energy_percent": {"S": 68, "Ge": 21, "Si": 11}}, {"branches": 5, "range_cm-1": [305, 422], "kinetic_energy_percent": {"S": 82, "Ge": 17}}, {"branches": 1, "range_cm-1": [472, 509], "kinetic_energy_percent": {"Si": 55, "S": 44}}, {"branches": 2, "range_cm-1": [527, 562], "kinetic_energy_percent": {"Si": 64, "S": 35}}], "zero_point_energy_meV_per_atom": 50.4, "vibrational_free_energy_meV_per_atom": {"50 K": 50, "100 K": 47, "200 K": 34, "298 K": 12, "600 K": -96, "1000 K": -296}, "vibrational_entropy_J_per_K_mol_atoms": {"50 K": 2.4, "100 K": 7.8, "200 K": 17.8, "298 K": 25.7, "600 K": 41.5, "1000 K": 53.9}, "isochoric_heat_capacity_J_per_K_mol_atoms": {"50 K": 5.0, "100 K": 10.9, "200 K": 17.9, "298 K": 21.1, "600 K": 23.8, "1000 K": 24.5}, "isochoric_specific_heat_at_298_K_J_per_g_K": 0.552, "mean_on_site_force_constant_N_per_m": {"Ge": 257, "Si": 305, "S": 164}, "rms_displacement_along_one_axis_at_298_K_Å": {"Ge": 0.095, "Si": 0.094, "S": 0.111}, "rms_displacement_along_one_axis_at_0_K_Å": {"Ge": 0.042, "Si": 0.049, "S": 0.055}, "rms_displacement_by_axis_at_298_K_Å": {"Ge": {"c": 0.094, "perpendicular to c": 0.096}, "Si": {"c": 0.092, "perpendicular to c": 0.096}, "S": {"c": 0.119, "perpendicular to c": 0.107}}}, "ground_state": {"method": "r²SCAN", "program": "dft", "energy_above_hull_meV_per_atom": 9, "magnetic_order": "none"}, "notes_on_the_results": {"notes": ["For the interpolation, each force constant, apart from the dipoles' part, which is summed by Ewald's method, is shared among its pair's periodic images, with weights that fall as the seventh power of their distance, and the shares are then adjusted to meet Born and Huang's conditions of rotational invariance and zero stress. That leaves the modes at the superlattice's own wavevectors as they were calculated.", "The zone's boundary is listed only where a wave doubles the cell. The softest mode there has 54% of its kinetic energy on S, 35% on Ge and 11% on Si. S moves furthest.", "The dispersion's lines are in the reciprocal axes of the conventional cell, and run from Γ up to the wave that doubles the primitive cell. A point with * is interpolated, which is least sure for the lowest branches, and can make a real mode imaginary, or an imaginary one real. At ζ = 0 the longitudinal modes have their shift for that direction."]}, "run_times": {"this_property": ["r²SCAN single point, 43 runs: from 8 s (6 atoms, 128 k-points) to 26 s (12 atoms, 64 k-points) on 4 vCPUs (AMD EPYC), summing to 13 min.", "r²SCAN DFPT permittivity and Born charges with their ground state (6 atoms, 4×4×4 k-mesh, further k-points of its own for the field's response): 15 s on 4 vCPUs (AMD EPYC).", "phonopy, phonon spectrum and thermal properties from given force constants (6 atoms): 2 s on 4 vCPUs (AMD EPYC).", "phonopy, phonon spectrum and thermal properties from given force constants (6 atoms): 9 s on 1 vCPU (Intel Xeon).", "phonopy, phonon density of states from given force constants (6 atoms): 4 s on 1 vCPU (Intel Xeon).", "phonopy, phonon dispersion from given force constants (6 atoms): 1 s on 1 vCPU (Intel Xeon).", "Together these used 53 vCPU-minutes."]}}